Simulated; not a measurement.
{"material": "amorphous CaSnO₃ on 4H-SiC", "family": "amorphous insulators on GaN and silicon carbide", "design": {"channel": "4H-SiC", "host": "Sn", "guest": "Ca", "share": 0.5, "nitrogen": 0}, "what": "one periodic stack of partly crystallised CaSnO₃ and 4H-SiC(0001), with two interfaces", "formula": "Ca21Sn21C120H24O75Si120", "method": "Quenched from the melt with the learned potential PET-MAD, and partly relaxed in r²SCAN with the channel's inner planes held. The barriers use this stack's line-up, HSE06 edges for the channel, and dielectric-dependent PBE0 edges for the vibrating glass. The channel is two mirrored halves, whose backs are capped with hydrogen and face each other across a gap.", "check_against_measurements": {"summary": "Barriers for holes were compared with 18 photoemission values from three groups, mostly of simple oxides on GaN. A change of insulator within one group's values was 0.63 eV off, against 1.03 eV for predicting no change, but among the metal oxides alone it was hardly better than predicting no change. Barriers for electrons failed the same check (1.6 eV off, no better than no change), and oxynitrides, the interface's own dipole and the other properties are unchecked.", "properties": {"barrier for holes": {"bar": "missed, with an error in a change of 0.63 eV, where 0.5 was allowed and predicting no change gives 1.03", "least_change_taken_as_resolved": "0.65 eV"}}, "failed": {"barrier for electrons": "an error in a change of 1.63 eV, against a bar of 0.50 and 1.60 for predicting no change"}}, "known_limit": "Against 12 measured cases on GaN and SiC, ten of this method's conduction edges were within about 0.8 eV, as often high as low. MgO's was about 3 eV too low, and that of an oxide of Al and Ti 1.5 eV too high. So a change in the barrier for electrons between insulators was no better than predicting none.", "caveats": ["By our own rule, a cell is partly crystallised if its cations' strongest Bragg peak is over half a perfect crystal's. Glassy ones have 0.15 to 0.4 of it, and some lie between.", "The hybrid's gaps of these glasses can miss those of real films by about 2 eV either way. Silica's is 9.9 eV against a measured 8.9 (Afanas'ev and Stesmans, 2000), and MgO's barriers on GaN are 2.3 eV for holes and 0.1 for electrons, against a measured 1.2 and 2.8 (Supardan and colleagues, 2019)."], "quench_ps": 13.8, "partly_crystallised": true, "strongest_bragg_peak_of_the_cations": 0.529, "barriers_ev": {"electrons": null, "holes": null}, "r2scan_gap_at_one_k_point_ev": 0.018, "largest_force_left_ev_angstrom": 0.179, "structure_from_learned_potential": {"lattice_angstrom": [[9.228, 5.328, 0.0], [-9.228, 5.328, 0.0], [0.0, 0.0, 47.215]], "sites_fractional": [["Si", 0.0001, 0.5037, 0.5806], ["Si", 0.1677, 0.839, 0.5813], ["Si", 0.0019, 0.0041, 0.5796], ["Si", 0.1634, 0.3351, 0.5819], ["Si", 0.334, 0.6696, 0.5817], ["Si", 0.3397, 0.1723, 0.5826], ["Si", 0.5035, 0.5031, 0.5821], ["Si", 0.665, 0.8336, 0.5787], ["Si", 0.5031, 0.0033, 0.5803], ["Si", 0.6676, 0.3374, 0.5809], ["Si", 0.836, 0.6772, 0.5815], ["Si", 0.8324, 0.1674, 0.5801], ["C", 0.1679, 0.67, 0.5678], ["C", 0.3358, 0.0035, 0.5676], ["C", 0.17, 0.1714, 0.568], ["C", 0.3334, 0.5021, 0.5685], ["C", 0.4987, 0.8342, 0.5668], ["C", 0.5016, 0.3371, 0.5671], ["C", 0.6676, 0.669, 0.5667], ["C", 0.8329, 0.0014, 0.5666], ["C", 0.6678, 0.1698, 0.5668], ["C", 0.8351, 0.5071, 0.5679], ["C", 0.0021, 0.8377, 0.5666], ["C", 0.9987, 0.3357, 0.5671], ["Si", 0.167, 0.6672, 0.5277], ["Si", 0.3337, 0.0009, 0.5277], ["Si", 0.1679, 0.1679, 0.5279], ["Si", 0.3332, 0.5001, 0.5281], ["Si", 0.4992, 0.8331, 0.5271], ["Si", 0.4999, 0.3338, 0.5277], ["Si", 0.6668, 0.6664, 0.5272], ["Si", 0.8333, 0.0002, 0.5269], ["Si", 0.6666, 0.1673, 0.5272], ["Si", 0.8335, 0.5016, 0.5277], ["Si", 0.0003, 0.8337, 0.5272], ["Si", 0.9998, 0.3338, 0.5274], ["C", 0.1667, 0.5, 0.5139], ["C", 0.3333, 0.8333, 0.5139], ["C", 0.1667, 1.0, 0.5139], ["C", 0.3333, 0.3333, 0.5139], ["C", 0.5, 0.6667, 0.5139], ["C", 0.5, 0.1667, 0.5139], ["C", 0.6667, 0.5, 0.5139], ["C", 0.8333, 0.8333, 0.5139], ["C", 0.6667, 1.0, 0.5139], ["C", 0.8333, 0.3333, 0.5139], ["C", 0.0, 0.6667, 0.5139], ["C", 0.0, 0.1667, 0.5139], ["Si", 0.1667, 0.5, 0.4738], ["Si", 0.3333, 0.8333, 0.4738], ["Si", 0.1667, 1.0, 0.4738], ["Si", 0.3333, 0.3333, 0.4738], ["Si", 0.5, 0.6667, 0.4738], ["Si", 0.5, 0.1667, 0.4738], ["Si", 0.6667, 0.5, 0.4738], ["Si", 0.8333, 0.8333, 0.4738], ["Si", 0.6667, 1.0, 0.4738], ["Si", 0.8333, 0.3333, 0.4738], ["Si", 0.0, 0.6667, 0.4738], ["Si", 0.0, 0.1667, 0.4738], ["C", 0.1667, 0.6667, 0.4604], ["C", 0.3333, 0.0, 0.4604], ["C", 0.1667, 0.1667, 0.4604], ["C", 0.3333, 0.5, 0.4604], ["C", 0.5, 0.8333, 0.4604], ["C", 0.5, 0.3333, 0.4604], ["C", 0.6667, 0.6667, 0.4604], ["C", 0.8333, 0.0, 0.4604], ["C", 0.6667, 0.1667, 0.4604], ["C", 0.8333, 0.5, 0.4604], ["C", 0.0, 0.8333, 0.4604], ["C", 0.0, 0.3333, 0.4604], ["Si", 0.1667, 0.6667, 0.4204], ["Si", 0.3333, 0.0, 0.4204], ["Si", 0.1667, 0.1667, 0.4204], ["Si", 0.3333, 0.5, 0.4204], ["Si", 0.5, 0.8333, 0.4204], ["Si", 0.5, 0.3333, 0.4204], ["Si", 0.6667, 0.6667, 0.4204], ["Si", 0.8333, 0.0, 0.4204], ["Si", 0.6667, 0.1667, 0.4204], ["Si", 0.8333, 0.5, 0.4204], ["Si", 0.0, 0.8333, 0.4204], ["Si", 0.0, 0.3333, 0.4204], ["C", 1.0, 0.5, 0.4072], ["C", 0.1667, 0.8333, 0.4072], ["C", 0.0, 0.0, 0.4072], ["C", 0.1667, 0.3333, 0.4072], ["C", 0.3333, 0.6667, 0.4072], ["C", 0.3333, 0.1667, 0.4072], ["C", 0.5, 0.5, 0.4072], ["C", 0.6667, 0.8333, 0.4072], ["C", 0.5, 1.0, 0.4072], ["C", 0.6667, 0.3333, 0.4072], ["C", 0.8333, 0.6667, 0.4072], ["C", 0.8333, 0.1667, 0.4072], ["Si", 1.0, 0.5, 0.3671], ["Si", 0.1667, 0.8333, 0.3671], ["Si", 0.0, 0.0, 0.3671], ["Si", 0.1667, 0.3333, 0.3671], ["Si", 0.3333, 0.6667, 0.3671], ["Si", 0.3333, 0.1667, 0.3671], ["Si", 0.5, 0.5, 0.3671], ["Si", 0.6667, 0.8333, 0.3671], ["Si", 0.5, 1.0, 0.3671], ["Si", 0.6667, 0.3333, 0.3671], ["Si", 0.8333, 0.6667, 0.3671], ["Si", 0.8333, 0.1667, 0.3671], ["C", 0.1667, 0.6667, 0.3537], ["C", 0.3333, 0.0, 0.3537], ["C", 0.1667, 0.1667, 0.3537], ["C", 0.3333, 0.5, 0.3537], ["C", 0.5, 0.8333, 0.3537], ["C", 0.5, 0.3333, 0.3537], ["C", 0.6667, 0.6667, 0.3537], ["C", 0.8333, 0.0, 0.3537], ["C", 0.6667, 0.1667, 0.3537], ["C", 0.8333, 0.5, 0.3537], ["C", 0.0, 0.8333, 0.3537], ["C", 0.0, 0.3333, 0.3537], ["H", 0.1667, 0.6667, 0.3311], ["H", 0.3333, 0.0, 0.3311], ["H", 0.1667, 0.1667, 0.3311], ["H", 0.3333, 0.5, 0.3311], ["H", 0.5, 0.8333, 0.3311], ["H", 0.5, 0.3333, 0.3311], ["H", 0.6667, 0.6667, 0.3311], ["H", 0.8333, 0.0, 0.3311], ["H", 0.6667, 0.1667, 0.3311], ["H", 0.8333, 0.5, 0.3311], ["H", 0.0, 0.8333, 0.3311], ["H", 0.0, 0.3333, 0.3311], ["Si", 0.9989, 0.5061, 0.9986], ["Si", 0.1654, 0.8369, 0.0005], ["Si", 0.0068, 0.007, 0.0], ["Si", 0.1689, 0.341, 0.9996], ["Si", 0.334, 0.6748, 0.9994], ["Si", 0.3354, 0.1733, 0.9991], ["Si", 0.5046, 0.5012, 0.9993], ["Si", 0.664, 0.8326, 0.0], ["Si", 0.5002, 0.0023, 0.9992], ["Si", 0.6718, 0.3331, 0.9992], ["Si", 0.8331, 0.6706, 0.9999], ["Si", 0.8329, 0.1611, 0.9989], ["C", 0.1659, 0.6696, 0.0134], ["C", 0.3328, 0.0041, 0.0129], ["C", 0.1706, 0.1742, 0.0137], ["C", 0.3368, 0.5068, 0.0126], ["C", 0.4994, 0.8368, 0.0139], ["C", 0.5035, 0.3341, 0.0132], ["C", 0.6672, 0.6677, 0.014], ["C", 0.8354, 0.9986, 0.0136], ["C", 0.6679, 0.1656, 0.0133], ["C", 0.8341, 0.5035, 0.0134], ["C", 0.001, 0.8372, 0.0137], ["C", 0.999, 0.337, 0.0122], ["Si", 0.1664, 0.6668, 0.053], ["Si", 0.3334, 0.001, 0.0528], ["Si", 0.1675, 0.1681, 0.0531], ["Si", 0.3342, 0.5015, 0.0526], ["Si", 0.4999, 0.834, 0.0531], ["Si", 0.5007, 0.3333, 0.0528], ["Si", 0.6667, 0.6666, 0.0531], ["Si", 0.8337, 0.9997, 0.053], ["Si", 0.6668, 0.1661, 0.0528], ["Si", 0.8334, 0.5004, 0.0529], ["Si", 0.9999, 0.8339, 0.0532], ["Si", 0.9995, 0.3341, 0.0524], ["C", 0.1667, 0.5, 0.0665], ["C", 0.3333, 0.8333, 0.0665], ["C", 0.1667, 1.0, 0.0665], ["C", 0.3333, 0.3333, 0.0665], ["C", 0.5, 0.6667, 0.0665], ["C", 0.5, 0.1667, 0.0665], ["C", 0.6667, 0.5, 0.0665], ["C", 0.8333, 0.8333, 0.0665], ["C", 0.6667, 1.0, 0.0665], ["C", 0.8333, 0.3333, 0.0665], ["C", 0.0, 0.6667, 0.0665], ["C", 0.0, 0.1667, 0.0665], ["Si", 0.1667, 0.5, 0.1067], ["Si", 0.3333, 0.8333, 0.1067], ["Si", 0.1667, 1.0, 0.1067], ["Si", 0.3333, 0.3333, 0.1067], ["Si", 0.5, 0.6667, 0.1067], ["Si", 0.5, 0.1667, 0.1067], ["Si", 0.6667, 0.5, 0.1067], ["Si", 0.8333, 0.8333, 0.1067], ["Si", 0.6667, 1.0, 0.1067], ["Si", 0.8333, 0.3333, 0.1067], ["Si", 0.0, 0.6667, 0.1067], ["Si", 0.0, 0.1667, 0.1067], ["C", 0.1667, 0.6667, 0.12], ["C", 0.3333, 0.0, 0.12], ["C", 0.1667, 0.1667, 0.12], ["C", 0.3333, 0.5, 0.12], ["C", 0.5, 0.8333, 0.12], ["C", 0.5, 0.3333, 0.12], ["C", 0.6667, 0.6667, 0.12], ["C", 0.8333, 0.0, 0.12], ["C", 0.6667, 0.1667, 0.12], ["C", 0.8333, 0.5, 0.12], ["C", 0.0, 0.8333, 0.12], ["C", 0.0, 0.3333, 0.12], ["Si", 0.1667, 0.6667, 0.16], ["Si", 0.3333, 0.0, 0.16], ["Si", 0.1667, 0.1667, 0.16], ["Si", 0.3333, 0.5, 0.16], ["Si", 0.5, 0.8333, 0.16], ["Si", 0.5, 0.3333, 0.16], ["Si", 0.6667, 0.6667, 0.16], ["Si", 0.8333, 0.0, 0.16], ["Si", 0.6667, 0.1667, 0.16], ["Si", 0.8333, 0.5, 0.16], ["Si", 0.0, 0.8333, 0.16], ["Si", 0.0, 0.3333, 0.16], ["C", 1.0, 0.5, 0.1732], ["C", 0.1667, 0.8333, 0.1732], ["C", 0.0, 0.0, 0.1732], ["C", 0.1667, 0.3333, 0.1732], ["C", 0.3333, 0.6667, 0.1732], ["C", 0.3333, 0.1667, 0.1732], ["C", 0.5, 0.5, 0.1732], ["C", 0.6667, 0.8333, 0.1732], ["C", 0.5, 1.0, 0.1732], ["C", 0.6667, 0.3333, 0.1732], ["C", 0.8333, 0.6667, 0.1732], ["C", 0.8333, 0.1667, 0.1732], ["Si", 1.0, 0.5, 0.2133], ["Si", 0.1667, 0.8333, 0.2133], ["Si", 0.0, 0.0, 0.2133], ["Si", 0.1667, 0.3333, 0.2133], ["Si", 0.3333, 0.6667, 0.2133], ["Si", 0.3333, 0.1667, 0.2133], ["Si", 0.5, 0.5, 0.2133], ["Si", 0.6667, 0.8333, 0.2133], ["Si", 0.5, 1.0, 0.2133], ["Si", 0.6667, 0.3333, 0.2133], ["Si", 0.8333, 0.6667, 0.2133], ["Si", 0.8333, 0.1667, 0.2133], ["C", 0.1667, 0.6667, 0.2267], ["C", 0.3333, 0.0, 0.2267], ["C", 0.1667, 0.1667, 0.2267], ["C", 0.3333, 0.5, 0.2267], ["C", 0.5, 0.8333, 0.2267], ["C", 0.5, 0.3333, 0.2267], ["C", 0.6667, 0.6667, 0.2267], ["C", 0.8333, 0.0, 0.2267], ["C", 0.6667, 0.1667, 0.2267], ["C", 0.8333, 0.5, 0.2267], ["C", 0.0, 0.8333, 0.2267], ["C", 0.0, 0.3333, 0.2267], ["H", 0.1667, 0.6667, 0.2493], ["H", 0.3333, 0.0, 0.2493], ["H", 0.1667, 0.1667, 0.2493], ["H", 0.3333, 0.5, 0.2493], ["H", 0.5, 0.8333, 0.2493], ["H", 0.5, 0.3333, 0.2493], ["H", 0.6667, 0.6667, 0.2493], ["H", 0.8333, 0.0, 0.2493], ["H", 0.6667, 0.1667, 0.2493], ["H", 0.8333, 0.5, 0.2493], ["H", 0.0, 0.8333, 0.2493], ["H", 0.0, 0.3333, 0.2493], ["O", 0.285, 0.9086, 0.7468], ["O", 0.4666, 0.0656, 0.7988], ["Ca", 0.1544, 0.6874, 0.6458], ["O", 0.0225, 0.1536, 0.9153], ["Sn", 0.1835, 0.2033, 0.941], ["O", 0.5173, 0.0025, 0.6148], ["O", 0.7866, 0.1214, 0.7753], ["Ca", 0.1841, 0.2157, 0.8099], ["O", 0.6705, 0.3391, 0.6147], ["O", 0.1669, 0.0368, 0.7045], ["Sn", 0.9791, 0.6762, 0.9383], ["O", 0.6185, 0.9749, 0.8368], ["O", 0.5108, 0.2612, 0.8761], ["O", 0.6986, 0.9395, 0.6633], ["Sn", 0.9443, 0.8698, 0.8325], ["O", 0.8341, 0.9123, 0.7176], ["O", 0.4961, 0.1994, 0.7315], ["Sn", 0.6417, 0.7889, 0.6965], ["O", 0.1737, 0.3499, 0.9652], ["Ca", 0.0892, 0.222, 0.7027], ["Ca", 0.9164, 0.4538, 0.7026], ["O", 0.8074, 0.5285, 0.9108], ["O", 0.2838, 0.6051, 0.7442], ["Sn", 0.5111, 0.0687, 0.8928], ["Sn", 0.1094, 0.8079, 0.7736], ["O", 0.8992, 0.2527, 0.8468], ["Ca", 0.1638, 0.8741, 0.8804], ["O", 0.3982, 0.9947, 0.855], ["O", 0.5985, 0.614, 0.7802], ["Sn", 0.5176, 0.3898, 0.7127], ["O", 0.3507, 0.351, 0.9133], ["O", 0.8398, 0.6828, 0.9657], ["O", 0.0043, 0.5855, 0.7633], ["O", 0.0029, 0.3314, 0.7314], ["Ca", 0.3082, 0.786, 0.7088], ["O", 0.9936, 0.5185, 0.9639], ["O", 0.1588, 0.8324, 0.9656], ["Ca", 0.6928, 0.5093, 0.6455], ["O", 0.5037, 0.8346, 0.7826], ["O", 0.9918, 0.9814, 0.6671], ["Sn", 0.9589, 0.3264, 0.6393], ["O", 0.8349, 0.6994, 0.6161], ["O", 0.3345, 0.0218, 0.9152], ["O", 0.1552, 0.7102, 0.9157], ["Ca", 0.8173, 0.3988, 0.8663], ["O", 0.4805, 0.3556, 0.6716], ["Ca", 0.8326, 0.9417, 0.9371], ["O", 0.8051, 0.3295, 0.6636], ["O", 0.3398, 0.6796, 0.6171], ["Sn", 0.972, 0.8438, 0.7], ["O", 0.6576, 0.8316, 0.6138], ["Sn", 0.787, 0.6918, 0.8885], ["Sn", 0.3944, 0.3687, 0.871], ["Ca", 0.7807, 0.596, 0.7563], ["O", 0.833, 0.1417, 0.9654], ["O", 0.7645, 0.7194, 0.6729], ["O", 0.1472, 0.3379, 0.6164], ["Sn", 0.8304, 0.8737, 0.6396], ["O", 0.9339, 0.0403, 0.8131], ["O", 0.5117, 0.4954, 0.9655], ["Ca", 0.9987, 0.1364, 0.8699], ["O", 0.4862, 0.999, 0.9651], ["O", 0.5757, 0.5614, 0.8656], ["O", 0.3503, 0.1728, 0.6166], ["Ca", 0.5684, 0.7925, 0.87], ["O", 0.3758, 0.9042, 0.6648], ["O", 0.1495, 0.4118, 0.7989], ["O", 0.7296, 0.4721, 0.717], ["O", 0.8891, 0.6718, 0.8536], ["Ca", 0.1951, 0.0171, 0.6458], ["O", 0.5623, 0.6045, 0.7227], ["Ca", 0.5568, 0.1779, 0.648], ["O", 0.1259, 0.0226, 0.8497], ["Sn", 0.4971, 0.1891, 0.8321], ["O", 0.454, 0.6846, 0.6715], ["O", 0.7139, 0.2053, 0.8995], ["O", 0.5138, 0.5104, 0.616], ["Sn", 0.2843, 0.1013, 0.7395], ["O", 0.3726, 0.6886, 0.8399], ["Ca", 0.343, 0.4607, 0.6477], ["O", 0.0537, 0.7138, 0.6873], ["Ca", 0.5556, 0.3603, 0.9346], ["O", 0.916, 0.7716, 0.7954], ["Ca", 0.8963, 0.9641, 0.7648], ["O", 0.0302, 0.0227, 0.9659], ["O", 0.0036, 0.5042, 0.6157], ["Ca", 0.6474, 0.5389, 0.821], ["O", 0.155, 0.0499, 0.7737], ["Sn", 0.5011, 0.8454, 0.642], ["O", 0.475, 0.871, 0.9077], ["O", 0.1621, 0.8412, 0.6154], ["Ca", 0.5646, 0.044, 0.7558], ["Ca", 0.4791, 0.6433, 0.9388], ["O", 0.312, 0.3054, 0.7297], ["O", 0.6947, 0.3509, 0.8256], ["Sn", 0.0981, 0.4646, 0.7625], ["Sn", 0.4138, 0.8662, 0.817], ["O", 0.1047, 0.3965, 0.6704], ["O", 0.8131, 0.8726, 0.8629], ["O", 0.6634, 0.7424, 0.9106], ["O", 0.2002, 0.7859, 0.8087], ["Sn", 0.4884, 0.6803, 0.7565], ["O", 0.9698, 0.8263, 0.9116], ["O", 0.3302, 0.6904, 0.9648], ["O", 0.2116, 0.3556, 0.8565], ["O", 0.4107, 0.3165, 0.8279], ["Sn", 0.7937, 0.1197, 0.8161], ["Sn", 0.159, 0.5146, 0.8396], ["O", 0.3359, 0.1877, 0.9642], ["O", 0.5404, 0.8471, 0.7262], ["O", 0.8327, 0.1608, 0.6148], ["O", 0.9717, 0.8027, 0.7422], ["Sn", 0.3289, 0.8541, 0.9396], ["Ca", 0.8564, 0.3084, 0.9376], ["O", 0.6493, 0.8206, 0.9666], ["O", 0.9986, 0.0038, 0.614], ["O", 0.6861, 0.328, 0.9654]]}, "structure_after_r2scan": {"lattice_angstrom": [[9.228, 5.328, 0.0], [-9.228, 5.328, 0.0], [0.0, 0.0, 47.215]], "sites_fractional": [["Si", 0.9996, 0.4984, 0.581], ["Si", 0.1672, 0.8381, 0.5816], ["Si", 0.9988, 0.0018, 0.5802], ["Si", 0.1655, 0.3339, 0.5805], ["Si", 0.3329, 0.6666, 0.581], ["Si", 0.3349, 0.1707, 0.5828], ["Si", 0.5024, 0.5002, 0.5818], ["Si", 0.6653, 0.8302, 0.5788], ["Si", 0.5025, 0.9985, 0.5809], ["Si", 0.6651, 0.3305, 0.581], ["Si", 0.8352, 0.6708, 0.5808], ["Si", 0.8309, 0.1644, 0.5802], ["C", 0.1654, 0.667, 0.568], ["C", 0.3353, 0.0019, 0.5682], ["C", 0.1663, 0.1672, 0.5675], ["C", 0.3335, 0.4999, 0.5677], ["C", 0.4983, 0.8308, 0.5668], ["C", 0.4995, 0.3329, 0.5673], ["C", 0.6668, 0.6651, 0.5666], ["C", 0.8306, 0.9985, 0.5665], ["C", 0.6655, 0.1647, 0.5668], ["C", 0.8331, 0.5005, 0.5682], ["C", 0.0004, 0.8351, 0.5669], ["C", 0.9976, 0.3318, 0.5669], ["Si", 0.1666, 0.6671, 0.5278], ["Si", 0.3343, 0.0013, 0.528], ["Si", 0.1674, 0.1671, 0.5276], ["Si", 0.334, 0.5003, 0.5277], ["Si", 0.4997, 0.8331, 0.5271], ["Si", 0.5, 0.3335, 0.5277], ["Si", 0.6669, 0.6662, 0.5271], ["Si", 0.8332, 0.0001, 0.527], ["Si", 0.6665, 0.1666, 0.5272], ["Si", 0.8336, 0.5006, 0.5278], ["Si", 0.0005, 0.834, 0.5273], ["Si", 0.9998, 0.3333, 0.5272], ["C", 0.1667, 0.5, 0.5139], ["C", 0.3333, 0.8333, 0.5139], ["C", 0.1667, 1.0, 0.5139], ["C", 0.3333, 0.3333, 0.5139], ["C", 0.5, 0.6667, 0.5139], ["C", 0.5, 0.1667, 0.5139], ["C", 0.6667, 0.5, 0.5139], ["C", 0.8333, 0.8333, 0.5139], ["C", 0.6667, 1.0, 0.5139], ["C", 0.8333, 0.3333, 0.5139], ["C", 0.0, 0.6667, 0.5139], ["C", 0.0, 0.1667, 0.5139], ["Si", 0.1667, 0.5, 0.4738], ["Si", 0.3333, 0.8333, 0.4738], ["Si", 0.1667, 1.0, 0.4738], ["Si", 0.3333, 0.3333, 0.4738], ["Si", 0.5, 0.6667, 0.4738], ["Si", 0.5, 0.1667, 0.4738], ["Si", 0.6667, 0.5, 0.4738], ["Si", 0.8333, 0.8333, 0.4738], ["Si", 0.6667, 1.0, 0.4738], ["Si", 0.8333, 0.3333, 0.4738], ["Si", 0.0, 0.6667, 0.4738], ["Si", 0.0, 0.1667, 0.4738], ["C", 0.1667, 0.6667, 0.4604], ["C", 0.3333, 0.0, 0.4604], ["C", 0.1667, 0.1667, 0.4604], ["C", 0.3333, 0.5, 0.4604], ["C", 0.5, 0.8333, 0.4604], ["C", 0.5, 0.3333, 0.4604], ["C", 0.6667, 0.6667, 0.4604], ["C", 0.8333, 0.0, 0.4604], ["C", 0.6667, 0.1667, 0.4604], ["C", 0.8333, 0.5, 0.4604], ["C", 0.0, 0.8333, 0.4604], ["C", 0.0, 0.3333, 0.4604], ["Si", 0.1667, 0.6667, 0.4204], ["Si", 0.3333, 0.0, 0.4204], ["Si", 0.1667, 0.1667, 0.4204], ["Si", 0.3333, 0.5, 0.4204], ["Si", 0.5, 0.8333, 0.4204], ["Si", 0.5, 0.3333, 0.4204], ["Si", 0.6667, 0.6667, 0.4204], ["Si", 0.8333, 0.0, 0.4204], ["Si", 0.6667, 0.1667, 0.4204], ["Si", 0.8333, 0.5, 0.4204], ["Si", 0.0, 0.8333, 0.4204], ["Si", 0.0, 0.3333, 0.4204], ["C", 1.0, 0.5, 0.4072], ["C", 0.1667, 0.8333, 0.4072], ["C", 0.0, 0.0, 0.4072], ["C", 0.1667, 0.3333, 0.4072], ["C", 0.3333, 0.6667, 0.4072], ["C", 0.3333, 0.1667, 0.4072], ["C", 0.5, 0.5, 0.4072], ["C", 0.6667, 0.8333, 0.4072], ["C", 0.5, 1.0, 0.4072], ["C", 0.6667, 0.3333, 0.4072], ["C", 0.8333, 0.6667, 0.4072], ["C", 0.8333, 0.1667, 0.4072], ["Si", 1.0, 0.5, 0.3671], ["Si", 0.1667, 0.8333, 0.3671], ["Si", 0.0, 0.0, 0.3671], ["Si", 0.1667, 0.3333, 0.3671], ["Si", 0.3333, 0.6667, 0.3671], ["Si", 0.3333, 0.1667, 0.3671], ["Si", 0.5, 0.5, 0.3671], ["Si", 0.6667, 0.8333, 0.3671], ["Si", 0.5, 1.0, 0.3671], ["Si", 0.6667, 0.3333, 0.3671], ["Si", 0.8333, 0.6667, 0.3671], ["Si", 0.8333, 0.1667, 0.3671], ["C", 0.1667, 0.6667, 0.3537], ["C", 0.3333, 0.0, 0.3537], ["C", 0.1667, 0.1667, 0.3537], ["C", 0.3333, 0.5, 0.3537], ["C", 0.5, 0.8333, 0.3537], ["C", 0.5, 0.3333, 0.3537], ["C", 0.6667, 0.6667, 0.3537], ["C", 0.8333, 0.0, 0.3537], ["C", 0.6667, 0.1667, 0.3537], ["C", 0.8333, 0.5, 0.3537], ["C", 0.0, 0.8333, 0.3537], ["C", 0.0, 0.3333, 0.3537], ["H", 0.1667, 0.6667, 0.3311], ["H", 0.3333, 0.0, 0.3311], ["H", 0.1667, 0.1667, 0.3311], ["H", 0.3333, 0.5, 0.3311], ["H", 0.5, 0.8333, 0.3311], ["H", 0.5, 0.3333, 0.3311], ["H", 0.6667, 0.6667, 0.3311], ["H", 0.8333, 0.0, 0.3311], ["H", 0.6667, 0.1667, 0.3311], ["H", 0.8333, 0.5, 0.3311], ["H", 0.0, 0.8333, 0.3311], ["H", 0.0, 0.3333, 0.3311], ["Si", 0.9991, 0.5017, 0.9989], ["Si", 0.166, 0.8343, 0.0003], ["Si", 0.006, 0.0037, 0.0001], ["Si", 0.1687, 0.3369, 0.9988], ["Si", 0.3335, 0.6714, 0.9996], ["Si", 0.3347, 0.1697, 0.9988], ["Si", 0.5031, 0.4991, 0.9993], ["Si", 0.6647, 0.8316, 0.9997], ["Si", 0.5008, 0.0004, 0.9989], ["Si", 0.6712, 0.3312, 0.9991], ["Si", 0.8339, 0.6686, 0.9997], ["Si", 0.8342, 0.1608, 0.9984], ["C", 0.1648, 0.6664, 0.0133], ["C", 0.3326, 0.001, 0.0126], ["C", 0.1692, 0.1705, 0.0135], ["C", 0.3345, 0.5025, 0.0124], ["C", 0.4989, 0.8339, 0.0137], ["C", 0.502, 0.3311, 0.0129], ["C", 0.6665, 0.6648, 0.0136], ["C", 0.8342, 0.9959, 0.0134], ["C", 0.6673, 0.163, 0.0131], ["C", 0.833, 0.5001, 0.0133], ["C", 0.0003, 0.8339, 0.0136], ["C", 0.999, 0.3332, 0.0121], ["Si", 0.1665, 0.6667, 0.0531], ["Si", 0.3338, 0.0008, 0.0528], ["Si", 0.1678, 0.168, 0.053], ["Si", 0.3339, 0.501, 0.0526], ["Si", 0.5004, 0.8341, 0.0531], ["Si", 0.5008, 0.3332, 0.0528], ["Si", 0.6671, 0.6668, 0.0531], ["Si", 0.8338, 0.9997, 0.053], ["Si", 0.6671, 0.1662, 0.0528], ["Si", 0.8336, 0.5004, 0.0529], ["Si", 0.0003, 0.8338, 0.0532], ["Si", 0.0002, 0.3338, 0.0524], ["C", 0.1667, 0.5, 0.0665], ["C", 0.3333, 0.8333, 0.0665], ["C", 0.1667, 1.0, 0.0665], ["C", 0.3333, 0.3333, 0.0665], ["C", 0.5, 0.6667, 0.0665], ["C", 0.5, 0.1667, 0.0665], ["C", 0.6667, 0.5, 0.0665], ["C", 0.8333, 0.8333, 0.0665], ["C", 0.6667, 1.0, 0.0665], ["C", 0.8333, 0.3333, 0.0665], ["C", 0.0, 0.6667, 0.0665], ["C", 0.0, 0.1667, 0.0665], ["Si", 0.1667, 0.5, 0.1067], ["Si", 0.3333, 0.8333, 0.1067], ["Si", 0.1667, 1.0, 0.1067], ["Si", 0.3333, 0.3333, 0.1067], ["Si", 0.5, 0.6667, 0.1067], ["Si", 0.5, 0.1667, 0.1067], ["Si", 0.6667, 0.5, 0.1067], ["Si", 0.8333, 0.8333, 0.1067], ["Si", 0.6667, 1.0, 0.1067], ["Si", 0.8333, 0.3333, 0.1067], ["Si", 0.0, 0.6667, 0.1067], ["Si", 0.0, 0.1667, 0.1067], ["C", 0.1667, 0.6667, 0.12], ["C", 0.3333, 0.0, 0.12], ["C", 0.1667, 0.1667, 0.12], ["C", 0.3333, 0.5, 0.12], ["C", 0.5, 0.8333, 0.12], ["C", 0.5, 0.3333, 0.12], ["C", 0.6667, 0.6667, 0.12], ["C", 0.8333, 0.0, 0.12], ["C", 0.6667, 0.1667, 0.12], ["C", 0.8333, 0.5, 0.12], ["C", 0.0, 0.8333, 0.12], ["C", 0.0, 0.3333, 0.12], ["Si", 0.1667, 0.6667, 0.16], ["Si", 0.3333, 0.0, 0.16], ["Si", 0.1667, 0.1667, 0.16], ["Si", 0.3333, 0.5, 0.16], ["Si", 0.5, 0.8333, 0.16], ["Si", 0.5, 0.3333, 0.16], ["Si", 0.6667, 0.6667, 0.16], ["Si", 0.8333, 0.0, 0.16], ["Si", 0.6667, 0.1667, 0.16], ["Si", 0.8333, 0.5, 0.16], ["Si", 0.0, 0.8333, 0.16], ["Si", 0.0, 0.3333, 0.16], ["C", 1.0, 0.5, 0.1732], ["C", 0.1667, 0.8333, 0.1732], ["C", 0.0, 0.0, 0.1732], ["C", 0.1667, 0.3333, 0.1732], ["C", 0.3333, 0.6667, 0.1732], ["C", 0.3333, 0.1667, 0.1732], ["C", 0.5, 0.5, 0.1732], ["C", 0.6667, 0.8333, 0.1732], ["C", 0.5, 1.0, 0.1732], ["C", 0.6667, 0.3333, 0.1732], ["C", 0.8333, 0.6667, 0.1732], ["C", 0.8333, 0.1667, 0.1732], ["Si", 1.0, 0.5, 0.2133], ["Si", 0.1667, 0.8333, 0.2133], ["Si", 0.0, 0.0, 0.2133], ["Si", 0.1667, 0.3333, 0.2133], ["Si", 0.3333, 0.6667, 0.2133], ["Si", 0.3333, 0.1667, 0.2133], ["Si", 0.5, 0.5, 0.2133], ["Si", 0.6667, 0.8333, 0.2133], ["Si", 0.5, 1.0, 0.2133], ["Si", 0.6667, 0.3333, 0.2133], ["Si", 0.8333, 0.6667, 0.2133], ["Si", 0.8333, 0.1667, 0.2133], ["C", 0.1667, 0.6667, 0.2267], ["C", 0.3333, 0.0, 0.2267], ["C", 0.1667, 0.1667, 0.2267], ["C", 0.3333, 0.5, 0.2267], ["C", 0.5, 0.8333, 0.2267], ["C", 0.5, 0.3333, 0.2267], ["C", 0.6667, 0.6667, 0.2267], ["C", 0.8333, 0.0, 0.2267], ["C", 0.6667, 0.1667, 0.2267], ["C", 0.8333, 0.5, 0.2267], ["C", 0.0, 0.8333, 0.2267], ["C", 0.0, 0.3333, 0.2267], ["H", 0.1667, 0.6667, 0.2493], ["H", 0.3333, 0.0, 0.2493], ["H", 0.1667, 0.1667, 0.2493], ["H", 0.3333, 0.5, 0.2493], ["H", 0.5, 0.8333, 0.2493], ["H", 0.5, 0.3333, 0.2493], ["H", 0.6667, 0.6667, 0.2493], ["H", 0.8333, 0.0, 0.2493], ["H", 0.6667, 0.1667, 0.2493], ["H", 0.8333, 0.5, 0.2493], ["H", 0.0, 0.8333, 0.2493], ["H", 0.0, 0.3333, 0.2493], ["O", 0.2826, 0.8673, 0.7453], ["O", 0.5106, 0.0419, 0.7986], ["Ca", 0.151, 0.6819, 0.6437], ["O", 0.0174, 0.1253, 0.9133], ["Sn", 0.175, 0.1862, 0.9405], ["O", 0.5167, 0.9892, 0.6154], ["O", 0.7704, 0.0346, 0.7706], ["Ca", 0.1669, 0.158, 0.808], ["O", 0.6633, 0.3201, 0.6149], ["O", 0.1513, 0.0155, 0.7097], ["Sn", 0.9844, 0.6643, 0.9394], ["O", 0.6129, 0.889, 0.8322], ["O", 0.5192, 0.2357, 0.872], ["O", 0.7073, 0.9166, 0.664], ["Sn", 0.9468, 0.8246, 0.8332], ["O", 0.8363, 0.8758, 0.7158], ["O", 0.4887, 0.1349, 0.724], ["Sn", 0.6404, 0.748, 0.6945], ["O", 0.1722, 0.3388, 0.9642], ["Ca", 0.007, 0.1279, 0.7015], ["Ca", 0.9214, 0.4353, 0.7058], ["O", 0.8114, 0.5058, 0.9125], ["O", 0.2817, 0.5496, 0.738], ["Sn", 0.5213, 0.0486, 0.8912], ["Sn", 0.1144, 0.7741, 0.7737], ["O", 0.8607, 0.1997, 0.8396], ["Ca", 0.1692, 0.8481, 0.8799], ["O", 0.4213, 0.9719, 0.8525], ["O", 0.6322, 0.6236, 0.776], ["Sn", 0.5281, 0.3487, 0.7149], ["O", 0.3401, 0.3119, 0.9115], ["O", 0.8413, 0.6777, 0.9653], ["O", 0.0256, 0.5495, 0.7665], ["O", 0.9881, 0.2896, 0.7314], ["Ca", 0.3093, 0.7491, 0.7069], ["O", 0.9922, 0.507, 0.9641], ["O", 0.1608, 0.8277, 0.9652], ["Ca", 0.6773, 0.4875, 0.6434], ["O", 0.4553, 0.7686, 0.7788], ["O", 0.009, 0.93, 0.6658], ["Sn", 0.9807, 0.3132, 0.6387], ["O", 0.8354, 0.683, 0.6156], ["O", 0.3444, 0.0074, 0.9128], ["O", 0.1604, 0.6973, 0.9166], ["Ca", 0.8172, 0.3789, 0.8597], ["O", 0.4911, 0.3188, 0.6733], ["Ca", 0.8347, 0.9174, 0.9365], ["O", 0.8377, 0.3237, 0.6649], ["O", 0.3348, 0.6741, 0.616], ["Sn", 0.9785, 0.8074, 0.7018], ["O", 0.6611, 0.821, 0.6139], ["Sn", 0.7955, 0.6645, 0.8896], ["Sn", 0.3788, 0.3208, 0.8698], ["Ca", 0.7929, 0.5186, 0.768], ["O", 0.8345, 0.1422, 0.9649], ["O", 0.7633, 0.6866, 0.6715], ["O", 0.1564, 0.3391, 0.6148], ["Sn", 0.8388, 0.8501, 0.6395], ["O", 0.9239, 0.984, 0.812], ["O", 0.5056, 0.4922, 0.9654], ["Ca", 0.9769, 0.0979, 0.8682], ["O", 0.4888, 0.9949, 0.9646], ["O", 0.5494, 0.5185, 0.8646], ["O", 0.3328, 0.1785, 0.6168], ["Ca", 0.556, 0.7429, 0.8705], ["O", 0.3766, 0.877, 0.6645], ["O", 0.1608, 0.3717, 0.7971], ["O", 0.7306, 0.4241, 0.7257], ["O", 0.9166, 0.6466, 0.8577], ["Ca", 0.2394, 0.0173, 0.6497], ["O", 0.551, 0.5594, 0.7184], ["Ca", 0.6162, 0.1637, 0.6493], ["O", 0.1199, 0.9898, 0.8502], ["Sn", 0.5087, 0.1698, 0.8287], ["O", 0.4564, 0.6553, 0.6688], ["O", 0.7265, 0.1844, 0.8956], ["O", 0.5091, 0.5023, 0.6158], ["Sn", 0.2912, 0.0662, 0.7409], ["O", 0.3595, 0.637, 0.8384], ["Ca", 0.3367, 0.4031, 0.649], ["O", 0.0642, 0.6825, 0.6891], ["Ca", 0.5488, 0.3582, 0.9359], ["O", 0.9212, 0.7233, 0.797], ["Ca", 0.855, 0.8654, 0.7655], ["O", 0.0261, 0.0131, 0.9658], ["O", 0.0041, 0.4911, 0.6161], ["Ca", 0.5791, 0.5075, 0.818], ["O", 0.1575, 0.9952, 0.7749], ["Sn", 0.5019, 0.8203, 0.6411], ["O", 0.4798, 0.8505, 0.908], ["O", 0.1645, 0.8447, 0.6156], ["Ca", 0.557, 0.9932, 0.7525], ["Ca", 0.4806, 0.6445, 0.939], ["O", 0.3616, 0.2821, 0.7431], ["O", 0.6844, 0.3608, 0.8188], ["Sn", 0.1088, 0.4219, 0.7606], ["Sn", 0.412, 0.8246, 0.8163], ["O", 0.1021, 0.3108, 0.6699], ["O", 0.8031, 0.821, 0.8615], ["O", 0.662, 0.7049, 0.9107], ["O", 0.2079, 0.7788, 0.8107], ["Sn", 0.4846, 0.6381, 0.7524], ["O", 0.9731, 0.8088, 0.912], ["O", 0.33, 0.6844, 0.965], ["O", 0.1946, 0.3074, 0.855], ["O", 0.3902, 0.2667, 0.8259], ["Sn", 0.7731, 0.048, 0.8112], ["Sn", 0.1515, 0.4658, 0.8372], ["O", 0.3329, 0.1789, 0.9639], ["O", 0.5417, 0.8076, 0.7241], ["O", 0.8269, 0.1606, 0.615], ["O", 0.9581, 0.7386, 0.7428], ["Sn", 0.333, 0.8471, 0.9397], ["Ca", 0.844, 0.3016, 0.9363], ["O", 0.6512, 0.8183, 0.9661], ["O", 0.9872, 0.0031, 0.6144], ["O", 0.6811, 0.3228, 0.9653]]}, "definitions": "The barrier for holes is the channel's valence edge less the insulator's, and that for electrons is the insulator's conduction edge less the channel's. By our own rule, the glass's valence edge passes over one filled level for every 20 anions, which in oxides usually puts it 0.2 to 0.7 eV under the highest, and with nitrogen can put it further. Its conduction edge passes over up to as many empty levels that are spread over fewer than ten atoms.", "notes_on_the_results": {"why_null": "Most of this design's stacks have no gap, so charge can cross their interfaces and pin the line-up. The mean barriers are left null, as are those of each stack with no gap."}, "run_times": ["r²SCAN and HSE06 on the channel's crystal (8 atoms): 8 s on 16 vCPUs (Intel Xeon).", "melt, quench and vibrations of the glass with PET-MAD, 6 runs (110 atoms): 1,600 to 2,189 s each on 4 vCPUs (AMD EPYC).", "r²SCAN relaxation of the glass in the DFT code, 6 runs (110 atoms): 118 to 710 s each on 16 vCPUs (AMD EPYC, Intel Xeon).", "levels of the glass in the DFT code, once with HSE06 and twice with dielectric-dependent PBE0, 6 runs (110 atoms): 323 to 599 s each on 16 vCPUs (AMD EPYC).", "melt and quench of the insulator on the channel with PET-MAD, 10 runs (285 atoms): 646 to 2,252 s each on 16 vCPUs (AMD EPYC, Intel Xeon).", "r²SCAN relaxation of the stack in the DFT code, 10 runs (381 atoms): 249 to 651 s each on 16 vCPUs (AMD EPYC, Intel Xeon)."]}